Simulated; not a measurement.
{"formula": "K2SnAs2Se6", "space_group": "P-3", "property": "band gap", "method": {"name": "HSE06, without phonons or spin–orbit coupling, but for the values that name the coupling", "program": "dft", "known_error": "In our tests on 150 semiconductors to which it gave 1 to 4 eV, HSE06 missed the measured gap by 0.3 eV on average, and was up to about 1 eV too narrow in ionic ones."}, "notes": ["HSE06's band edges were sought on its k-mesh, at points where the ground state's bands lie at or near their edges, and where its own levels pointed to a narrower gap. So a place that symmetry doesn't fix is usually taken from those bands, and is only rough.", "The change that spin–orbit coupling makes to the gap is from HSE06 made self-consistent with it.", "Coordinates of k are in the reciprocal axes of the conventional cell."], "structure": {"cell": {"a": 7.045, "c": 7.342}, "sites": [["K", "2d", "1/3", "2/3", 0.3955], ["Sn", "1a", 0, 0, 0], ["As", "2d", "1/3", "2/3", 0.9325], ["Se", "6g", 0.1051, 0.3355, 0.7667]], "relaxed_in": "r²SCAN+rVV10", "starting_structure": "a calculated one, made by putting other elements into a structure from the Materials Project or the Crystallography Open Database and relaxing it with the learned potential PET-OMat"}, "values": {"band_gap_eV": 1.34, "gap_type": "indirect", "valence_top_at": "near k = (0.26, −0.05, 0.47)", "conduction_bottom_at": "Γ", "least_direct_gap_eV": 1.63, "least_direct_gap_at": "near k = (0.07, 0, 0.02)", "band_gap_with_spin_orbit_eV": 1.33, "least_direct_gap_with_spin_orbit_eV": 1.6}, "ground_state": {"method": "r²SCAN+rVV10", "program": "dft", "energy_above_hull_meV_per_atom": 0, "band_gap_eV": 0.96, "band_gap_with_spin_orbit_eV": 0.96, "magnetic_order": "none"}, "run_times": {"this_property": ["HSE06 single point with band energies, 2 runs (11 atoms): 10 s (18 k-points, bands at 2 k-points) and 22 s (4×4×4 k-mesh, bands at 3 k-points) on 16 vCPUs (AMD EPYC).", "HSE06+SOC single point with band energies (11 atoms, 18 k-points, bands at 2 k-points): 3.0 min on 32 vCPUs (Intel Xeon).", "Together these used 1.7 vCPU-hours."]}}